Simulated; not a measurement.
{"formula": "LaRhC2", "space_group": "Cc", "property": "optical response and colour of a metal", "method": {"name": "r²SCAN", "program": "dft", "known_error": "In our tests on 21 metals, its reflectance near 633 nm missed the measured one by 4 percentage points in the median, but by 19 to 28 in copper, TiN and AuAl₂, and in an earlier test by 38 in VN."}, "notes": ["The spectrum is that of independent particles, without local fields or spin–orbit coupling. The free electrons' damping isn't calculated, but taken as 0.1 eV. The transitions between bands are smeared by 0.1 eV, and their lifetimes, which would smooth peaks and dips, are left out.", "A reflectance is a flat surface's at normal incidence, and the colour is that of its mirror reflection in daylight. They and ε are means over polarisations. The film is free-standing and has that mean ε, and the sunlight is AM1.5G. The sphere is far smaller than the wavelength, and a value for a range is a mean over photon energy.", "r²SCAN misplaces the f levels of La, so the transitions from or to them are unreliable."], "caution": "Some of these results are doubtful; see the notes after them.", "structure": {"cell": {"a": 5.622, "b": 5.641, "c": 7.835, "beta": 102.23}, "sites": [["La", "4a", 0, 0.0757, 0], ["Rh", "4a", 0.0599, 0.4221, 0.6878], ["C", "4a", 0.3364, 0.177, 0.7747], ["C", "4a", 0.4816, 0.0843, 0.9181]], "relaxed_in": "r²SCAN", "starting_structure": "a guess, made by putting other elements into another crystal's structure, and relaxing or resizing it with learned potentials"}, "values": {"unscreened_plasma_energy_of_free_electrons_eV": null, "polarisation_of_plasmon_and_onset": "none, as they are those of the mean ε", "lowest_plasmon_eV": null, "interband_onset_eV": null, "reflectance_percent": {"450 nm": 45, "550 nm": 43, "633 nm": 48, "650 nm": 49}, "permittivity_at_633_nm": {"ε1": 12, "ε2": 19}, "interband_ε2": {"0.5 eV": 4.5, "0.75 eV": 4.7, "1 eV": 8.8, "1.25 eV": 8.0, "1.5 eV": 8.2, "2 eV": 18, "3 eV": 15, "5 eV": 6.7}, "colour_CIELAB": {"L*": 72, "a*": 4, "b*": -1, "C*": 4}, "sunlight_absorbed_by_an_opaque_piece_percent": 57, "daylight_through_a_10_nm_film_percent": 28, "width_of_hyperbolic_range_eV": 0.0, "absorption_of_a_small_sphere_in_water_um2_per_um3": {"400 to 700 nm": 11, "700 to 1350 nm": 2.3}, "mean_interband_ε2_from_800_to_2500_nm": 6.9}, "ground_state": {"method": "r²SCAN", "program": "dft", "energy_above_hull_meV_per_atom": 0, "magnetic_order": "none"}, "notes_on_the_results": {"notes": ["In this method it is a semimetal, whose few free carriers depend on how the Fermi level is smeared. Their plasma energy comes out about 0.7 eV (0.8 at 4° from a, 0.7 along b and 0.4 nearly perpendicular to the ab plane), which is too rough to count as a value, and the plasmon gets none either.", "Up to 8 eV, the mean ε₂ of the transitions between bands has local peaks of 20 at 1.9 eV and 17 at 2.7 eV. It is already over 1 at 0.3 eV, the lowest energy that is looked at, so no onset is given.", "The absorption of a small sphere of it in water has no strong, clear peak between 0.5 and 5 eV, but rises to 51 μm² per μm³ by 5 eV. The sphere's plasmon needs ε₁ near −3.5 and a small ε₂.", "From 3.09 eV to 4.99 eV, ε₁ is negative for one polarisation and positive for another, and that is the widest of several such stretches. But to count as hyperbolic it has to be larger in size than ε₂ in both, and no such range is 0.05 eV wide. Within that stretch it comes nearest at 3.84 eV, where ε is −1.8 + 11i perpendicular to the ab plane and 3.6 + 8.0i along b.", "The remaining notes are on the crystal's structure and ground state.", "The ground state's bands, in r²SCAN, touch or overlap only slightly, and that functional can close a real gap."]}, "run_times": {"this_property": ["r²SCAN single point with independent-particle optics (8 atoms, 484 k-points, 108 bands, k·p interpolation between the k-points): 2.3 min on 4 vCPUs (Intel Xeon)."]}}